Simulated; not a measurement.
{"formula": "InPSe2S2", "space_group": "C2", "property": "surface energy and band edges", "of": {"face": "(1 1 0)", "terminations": ["half a plane of Se, with S at 1.05 Å beneath it as cut", "half a plane of Se, with S at 1.62 Å beneath it as cut"]}, "method": {"name": "r²SCAN+rVV10 on a slab", "program": "dft"}, "notes": ["The cut leaves half of one plane on each side, and a face that ends in a whole plane can have very different values.", "The cut breaks 1.6 In–Se (2.59 Å) and 1.6 P–Se (2.21 Å) bonds per nm², for the two new faces together.", "The slab's two sides differ, so its energy and stress are their means, and any pair of numbers is in the order of the terminations.", "The slab is bare and stoichiometric. A learned potential (PET-OMat) chose its cut.", "The remaining notes are on the crystal's structure and ground state.", "The gap in r²SCAN+rVV10 is typically 20 to 30% too narrow, by our tests."], "caution": "Some of these results are doubtful; see the notes after them.", "structure": {"cell": {"a": 8.134, "b": 9.265, "c": 5.73, "beta": 133.88}, "sites": [["In", "2a", 0, 0, 0], ["P", "2b", 0, 0.2454, 0.5], ["Se", "4c", 0.1996, 0.3735, 0.4427], ["S", "4c", 0.2303, 0.1308, 0.9217]], "relaxed_in": "r²SCAN+rVV10", "starting_structure": "a calculated one from the Open Quantum Materials Database", "slab": {"atoms": 60, "thickness_A": 24.8, "surface_cell": {"a": 6.21, "b": 10.16, "gamma": 94.7}}}, "values": {"mean_surface_energy_J_per_m2": null, "ionisation_energy_eV": null, "electron_affinity_eV": null}, "ground_state": {"method": "r²SCAN+rVV10", "program": "dft", "energy_above_hull_meV_per_atom": 26, "magnetic_order": "none"}, "notes_on_the_results": {"notes": ["As cut, the slab has an electric field inside, from a polar cut or from charge that passes between its sides, and it wasn't relaxed. Another termination of this face needn't have one. Such a field tilts a slab's levels, and makes its energy depend on its thickness. So its figures are unreliable, and none is given as a value."], "on_the_method": {"known_error": "None applies, since it gives no value."}}, "run_times": {"this_property": ["The learned potential PET-OMat, first guess at the structure, which DFT may not use (6 atoms): 18 s on 4 vCPUs (Intel Xeon).", "The learned potential PET-OMat, screening and relaxations of candidate slabs, 4 runs (at most 128 atoms): from 38 s (1 face) to 4.3 min (12 faces) on 16 vCPUs, summing to 6.6 min.", "r²SCAN+rVV10 relaxation in a fixed cell, 4 runs (6 k-points, cell with vacuum): from 28 s (42 atoms, 7 steps) to 32 s (30 atoms, 8 steps) on 16 vCPUs (AMD EPYC), summing to 2.0 min.", "r²SCAN+rVV10 single point, 13 runs: from 16 s (30 atoms, 12 k-points, cell with vacuum) to 3.5 min (60 atoms, 54 k-points, cell with vacuum) on 16 vCPUs (AMD EPYC), summing to 13 min.", "r²SCAN+rVV10 single point, 7 runs: from 10 s (6 atoms, 108 k-points) to 37 s (30 atoms, 6 k-points, cell with vacuum) on 4 vCPUs (AMD EPYC), summing to 2.1 min.", "r²SCAN+rVV10 single point with band energies, 2 runs (42 atoms, 12 k-points, bands at 18 k-points, cell with vacuum): 47 s each on 16 vCPUs (AMD EPYC).", "r²SCAN+rVV10 single point with band energies, 2 runs (6 atoms, bands at 1 k-point): 8 s (60 k-points) and 9 s (48 k-points) on 4 vCPUs (AMD EPYC).", "HSE06 single point with band energies (6 atoms, 60 k-points, bands at 4 k-points): 11 s on 16 vCPUs (AMD EPYC).", "HSE06 single point, 2 runs (30 atoms, 6 k-points, cell with vacuum): 61 to 79 s each on 16 vCPUs (AMD EPYC).", "Together these used 7.0 vCPU-hours.", "These runs were for 5 cuts of its faces together."]}}